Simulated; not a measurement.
{"material": "ZrGa₂ on Si(111)", "family": "metallic compounds on silicon and germanium", "design": {"semiconductor": "Si", "face": "(111)", "contact": "ZrGa2"}, "name": "ZrGa₂ on Si(111)", "semiconductor": "Si", "semiconductor_face": "(111)", "contact": "ZrGa2", "contact_structure": "relaxed from COD 1522709", "contact_space_group": "Cmmm", "spin": "none, so any magnetic order is left out", "terminating_element": null, "segregated_element": null, "method": "Periodic cells of alternating semiconductor and contact, each with two interfaces and its own orientation of the contact, which takes the strain. The learned potential PET-MAD chose each cell's endings and arrangement. Our DFT code then relaxed all but the semiconductor's middle in r²SCAN (PAW, 480 eV). A barrier joins r²SCAN's Fermi level to the bulk's HSE06 band edges through the electrostatic potential in that middle, with spin–orbit coupling in the valence edge. It and the interface energy are means of the cell's two interfaces. The interface energy is against the bulk semiconductor and the strained contact, whose strain energy is the learned potential's, at the chemical potentials given, which are in the middle of any range that is left free, and against the pure element for any added atoms. That with no reservoir has each cell at the potentials that favour it least, of those that the two crystals allow. A relaxation has settled once its forces are under 0.12 eV/Å and the next step promises under 0.03 eV, or once they are under 0.35 eV/Å and two steps have gained under 0.03 eV.", "check_against_measurements": {"summary": "This method failed its comparison with measurements on such contacts. Against published barriers of 12 compound contacts on Si and Ge, half of them sputtered nitrides and most with one reading, it was 0.30 eV off (root mean square). The difference between two contacts was 0.36 eV off, which is worse than the 0.26 eV of predicting none, and had the right sign in only 7 of 18 pairs that differ by 0.2 eV or more. Three of the nitrides, including the worst miss, had an amorphous layer at the interface, which the calculation lacks, but it fails without them too. SiGe and interface energies are unchecked. So these values are this method's, and aren't known to be a real contact's.", "properties": {}}, "notes": ["every interface is clean and at 0 K; the search lets the outer 3 to 4 Å of each crystal mix, which for a reactive metal can take up most or all of the contact, as that may be only 11 Å thick", "the search is short and can miss the lowest arrangement, and the barriers have no image lowering or band bending", "the k-mesh is shifted to leave out the zone's centre, so states at a band's very edge aren't sampled; a negative barrier means that the Fermi level lies in the band, and its size is rough", "VASP supplied the band edges' small steps from the k-mesh to the true extrema, and the spin–orbit shift"], "caution": "Some of these results are doubtful; see the notes after them.", "electron_barrier_eV": 0.22, "hole_barrier_eV": 0.9, "hse06_band_gap_eV": 1.12, "interface_energy_J_per_m2": 0.7, "interface_energy_with_no_reservoir_J_per_m2": 1.25, "values_are": "means over the cells", "cells_without_a_result": 0, "barrier_standard_error_eV": 0.08, "barrier_standard_error_is": "from the 0.14 eV by which such a contact's cells usually scatter", "chemical_potentials_against_the_elements_eV": {"Si": 0.0, "Zr": -0.93, "Ga": -0.46}, "cells": [{"contact_face": "(001)", "contact_strains_percent": [3.2, -3.5], "area_angstrom2": 102.5, "formula": "Ga51Si128Zr32", "electron_barrier_eV": 0.27, "hole_barrier_eV": 0.85, "interface_energy_J_per_m2": 0.74, "rough_electron_barriers_at_the_semiconductors_upper_and_lower_faces_from_the_field_in_its_middle_eV": [0.38, 0.16], "k_mesh": [4, 2, 1], "largest_force_eV_per_angstrom": 0.075, "relaxation_settled": true, "thickest_mixed_layer_angstrom": 2.5, "contact_atoms": 83, "contact_atoms_over_3.6_angstrom_from_the_semiconductors": 56, "structure_from_the_learned_potential": {"lattice_angstrom": [[7.693, 0.0, 0.0], [0.0, 13.324, 0.0], [1.902, -0.655, 39.358]], "species": ["Ga", "Ga", "Ga", "Ga", "Ga", "Ga", "Ga", "Ga", "Ga", "Ga", "Ga", "Ga", "Ga", "Zr", "Zr", "Zr", "Zr", "Zr", "Ga", "Ga", "Zr", "Zr", "Zr", "Si", "Si", "Si", "Si", "Si", "Si", "Si", "Si", "Si", "Si", "Si", "Si", "Si", "Si", "Si", "Si", "Si", "Si", "Si", "Si", "Si", "Si", "Si", "Si", "Si", "Si", "Si", "Si", "Si", "Si", "Si", "Si", "Si", "Si", "Si", "Si", "Si", "Si", "Si", "Si", "Si", "Si", "Si", "Si", "Si", "Si", "Si", "Si", "Si", "Si", "Si", "Si", "Si", "Si", "Si", "Si", "Si", "Si", "Si", "Si", "Si", "Si", "Si", "Si", "Si", "Si", "Si", "Si", "Si", "Si", "Si", "Si", "Si", "Si", "Si", "Si", "Si", "Si", "Si", "Si", "Si", "Si", "Si", "Si", "Si", "Si", "Si", "Si", "Si", "Si", "Si", "Si", "Si", "Si", "Si", "Si", "Si", "Si", "Si", "Si", "Si", "Si", "Si", "Si", "Si", "Si", "Si", "Si", "Si", "Si", "Si", "Si", "Si", "Si", "Si", "Si", "Si", "Si", "Si", "Si", "Si", "Si", "Si", "Si", "Si", "Si", "Ga", "Si", "Zr", "Zr", "Zr", "Zr", "Zr", "Zr", "Ga", "Ga", "Zr", "Zr", "Ga", "Si", "Ga", "Ga", "Ga", "Ga", "Ga", "Ga", "Ga", "Ga", "Ga", "Ga", "Ga", "Ga", "Ga", "Ga", "Ga", "Ga", "Zr", "Zr", "Zr", "Zr", "Zr", "Zr", "Zr", "Zr", "Ga", "Ga", "Ga", "Ga", "Ga", "Ga", "Ga", "Ga", "Ga", "Ga", "Ga", "Ga", "Ga", "Ga", "Ga", "Ga", "Zr", "Zr", "Zr", "Zr", "Zr", "Zr", "Zr", "Zr"], "cartesian_positions_angstrom": [[5.526, 2.037, -15.563], [2.187, 2.032, -15.562], [3.854, 13.03, -15.514], [5.78, 11.192, -15.434], [1.926, 11.193, -15.434], [1.919, 6.247, -15.415], [5.792, 6.248, -15.415], [7.702, 12.992, -15.443], [7.702, 8.678, -15.405], [3.855, 8.692, -15.403], [7.7, 4.425, -15.418], [3.856, 4.411, -15.415], [7.702, 1.996, -14.028], [5.661, 0.223, -13.453], [2.052, 0.225, -13.447], [7.698, 10.74, -13.404], [5.756, 3.798, -13.395], [1.958, 3.798, -13.398], [5.77, 8.705, -13.393], [1.94, 8.706, -13.392], [3.853, 10.776, -13.406], [3.855, 6.669, -13.32], [7.702, 6.682, -13.302], [3.852, 2.205, -11.9], [0.006, 2.256, -11.55], [1.94, 5.619, -11.404], [5.776, 5.619, -11.402], [5.851, 11.969, -11.352], [1.862, 11.965, -11.351], [0.016, 8.82, -11.302], [3.862, 8.841, -11.311], [3.858, 13.262, -10.907], [0.013, 13.309, -10.688], [5.711, 3.316, -10.673], [1.996, 3.318, -10.672], [3.858, 6.644, -10.494], [0.012, 6.623, -10.488], [5.791, 9.856, -10.428], [1.934, 9.854, -10.425], [3.853, 0.026, -8.42], [0.005, 0.04, -8.301], [1.944, 3.319, -8.307], [5.76, 3.322, -8.307], [3.853, 6.666, -8.17], [0.005, 6.658, -8.168], [5.778, 10.005, -8.125], [1.929, 10.002, -8.124], [5.756, 1.108, -7.508], [1.948, 1.105, -7.507], [0.006, 4.409, -7.489], [3.851, 4.425, -7.474], [3.853, 11.164, -7.469], [0.008, 11.155, -7.448], [1.928, 7.775, -7.423], [5.776, 7.778, -7.424], [5.77, 7.773, -5.104], [1.923, 7.773, -5.104], [0.0, 11.104, -5.104], [5.77, 1.11, -5.104], [3.846, 11.104, -5.104], [1.923, 1.11, -5.104], [0.0, 4.442, -5.104], [3.846, 4.442, -5.104], [0.0, 8.883, -4.318], [3.846, 8.883, -4.318], [1.923, 12.214, -4.318], [0.0, 2.221, -4.318], [5.77, 12.214, -4.318], [3.846, 2.221, -4.318], [1.923, 5.552, -4.318], [5.77, 5.552, -4.318], [0.0, 8.883, -1.963], [3.846, 8.883, -1.963], [1.923, 12.214, -1.963], [0.0, 2.221, -1.963], [5.77, 12.214, -1.963], [3.846, 2.221, -1.963], [1.923, 5.552, -1.963], [5.77, 5.552, -1.963], [1.923, 9.993, -1.178], [5.77, 9.993, -1.178], [3.846, 13.324, -1.178], [1.923, 3.331, -1.178], [0.0, 0.0, -1.178], [5.77, 3.331, -1.178], [3.846, 6.662, -1.178], [0.0, 6.662, -1.178], [1.923, 9.993, 1.178], [5.77, 9.993, 1.178], [3.846, 13.324, 1.178], [1.923, 3.331, 1.178], [7.693, 13.324, 1.178], [5.77, 3.331, 1.178], [3.846, 6.662, 1.178], [7.693, 6.662, 1.178], [3.846, 11.104, 1.963], [0.0, 11.104, 1.963], [5.77, 1.11, 1.963], [3.846, 4.442, 1.963], [1.923, 1.11, 1.963], [0.0, 4.442, 1.963], [5.77, 7.773, 1.963], [1.923, 7.773, 1.963], [3.846, 11.104, 4.318], [7.693, 11.104, 4.318], [5.77, 1.11, 4.318], [3.846, 4.442, 4.318], [1.923, 1.11, 4.318], [7.693, 4.442, 4.318], [5.77, 7.773, 4.318], [1.923, 7.773, 4.318], [5.77, 12.214, 5.104], [1.923, 12.214, 5.104], [0.0, 2.221, 5.104], [5.77, 5.552, 5.104], [3.846, 2.221, 5.104], [1.923, 5.552, 5.104], [0.0, 8.883, 5.104], [3.846, 8.883, 5.104], [3.844, 8.867, 7.441], [-0.008, 8.87, 7.44], [5.766, 5.514, 7.456], [1.918, 5.524, 7.455], [5.765, 12.229, 7.459], [1.916, 12.222, 7.466], [0.005, 2.229, 7.491], [3.83, 2.225, 7.491], [-0.008, 6.65, 8.187], [3.844, 6.647, 8.188], [5.762, 9.996, 8.187], [1.918, 9.988, 8.187], [3.84, 13.32, 8.269], [-0.007, 13.324, 8.269], [5.762, 3.305, 8.295], [1.918, 3.338, 8.332], [7.666, 6.768, 10.52], [3.848, 6.766, 10.52], [1.908, 10.015, 10.523], [5.754, 10.014, 10.523], [3.841, 13.26, 10.625], [7.663, 13.262, 10.626], [5.758, 3.339, 10.68], [1.911, 3.44, 10.741], [1.909, 7.835, 11.342], [5.755, 7.851, 11.356], [7.637, 4.62, 11.404], [3.877, 4.618, 11.405], [7.668, 11.02, 11.44], [3.836, 11.019, 11.441], [1.906, 1.125, 11.485], [5.751, 1.047, 11.486], [1.904, 10.028, 13.388], [5.75, 10.031, 13.4], [-0.004, 12.891, 13.42], [3.807, 12.891, 13.42], [1.898, 5.993, 13.459], [5.746, 5.978, 13.464], [3.825, 8.017, 13.499], [-0.022, 8.017, 13.499], [3.712, 3.335, 13.796], [0.083, 3.335, 13.798], [5.745, 1.478, 13.913], [1.897, 1.377, 13.936], [5.751, 12.336, 15.513], [5.75, 8.016, 15.52], [1.904, 8.026, 15.526], [3.83, 10.477, 15.5], [7.671, 10.477, 15.5], [1.905, 12.28, 15.535], [3.835, 5.759, 15.614], [7.666, 5.76, 15.615], [5.75, 3.905, 15.65], [3.827, 1.299, 15.729], [-0.025, 1.3, 15.73], [1.903, 4.006, 15.747], [1.905, 1.357, 17.714], [5.751, 1.348, 17.759], [3.832, 8.071, 17.598], [-0.019, 8.071, 17.598], [-0.03, 3.371, 17.664], [3.837, 3.371, 17.663], [1.905, 10.023, 17.613], [5.752, 10.026, 17.593], [-0.019, 12.663, 17.713], [3.829, 12.664, 17.713], [1.906, 6.126, 17.76], [5.752, 6.115, 17.73], [0.041, 1.394, 19.728], [3.776, 1.396, 19.729], [1.908, 8.102, 19.77], [5.755, 8.092, 19.772], [-0.023, 5.642, 19.777], [3.839, 5.642, 19.777], [1.907, 12.234, 19.744], [5.753, 12.222, 19.742], [-0.022, 10.38, 19.753], [3.833, 10.379, 19.753], [1.908, 3.791, 19.748], [5.752, 3.811, 19.743], [1.909, 1.393, 21.9], [5.755, 1.388, 21.597], [3.838, 8.044, 21.904], [-0.022, 8.043, 21.905], [-0.019, 3.374, 21.81], [3.835, 3.373, 21.815], [1.907, 10.02, 21.883], [5.753, 10.039, 21.898], [-0.01, 12.724, 21.76], [3.826, 12.724, 21.76], [1.908, 6.069, 21.827], [5.754, 6.048, 21.866]]}, "structure_relaxed_in_r2scan": {"lattice_angstrom": [[7.693, 0.0, 0.0], [0.0, 13.324, 0.0], [1.904, -0.589, 39.462]], "species": ["Ga", "Ga", "Ga", "Ga", "Ga", "Ga", "Ga", "Ga", "Ga", "Ga", "Ga", "Ga", "Ga", "Zr", "Zr", "Zr", "Zr", "Zr", "Ga", "Ga", "Zr", "Zr", "Zr", "Si", "Si", "Si", "Si", "Si", "Si", "Si", "Si", "Si", "Si", "Si", "Si", "Si", "Si", "Si", "Si", "Si", "Si", "Si", "Si", "Si", "Si", "Si", "Si", "Si", "Si", "Si", "Si", "Si", "Si", "Si", "Si", "Si", "Si", "Si", "Si", "Si", "Si", "Si", "Si", "Si", "Si", "Si", "Si", "Si", "Si", "Si", "Si", "Si", "Si", "Si", "Si", "Si", "Si", "Si", "Si", "Si", "Si", "Si", "Si", "Si", "Si", "Si", "Si", "Si", "Si", "Si", "Si", "Si", "Si", "Si", "Si", "Si", "Si", "Si", "Si", "Si", "Si", "Si", "Si", "Si", "Si", "Si", "Si", "Si", "Si", "Si", "Si", "Si", "Si", "Si", "Si", "Si", "Si", "Si", "Si", "Si", "Si", "Si", "Si", "Si", "Si", "Si", "Si", "Si", "Si", "Si", "Si", "Si", "Si", "Si", "Si", "Si", "Si", "Si", "Si", "Si", "Si", "Si", "Si", "Si", "Si", "Si", "Si", "Si", "Si", "Ga", "Si", "Zr", "Zr", "Zr", "Zr", "Zr", "Zr", "Ga", "Ga", "Zr", "Zr", "Ga", "Si", "Ga", "Ga", "Ga", "Ga", "Ga", "Ga", "Ga", "Ga", "Ga", "Ga", "Ga", "Ga", "Ga", "Ga", "Ga", "Ga", "Zr", "Zr", "Zr", "Zr", "Zr", "Zr", "Zr", "Zr", "Ga", "Ga", "Ga", "Ga", "Ga", "Ga", "Ga", "Ga", "Ga", "Ga", "Ga", "Ga", "Ga", "Ga", "Ga", "Ga", "Zr", "Zr", "Zr", "Zr", "Zr", "Zr", "Zr", "Zr"], "cartesian_positions_angstrom": [[5.478, 2.012, -15.594], [2.223, 2.013, -15.595], [3.852, 12.995, -15.544], [5.776, 11.165, -15.499], [1.928, 11.165, -15.499], [1.916, 6.192, -15.449], [5.785, 6.192, -15.449], [7.698, 12.962, -15.478], [7.698, 8.641, -15.474], [3.851, 8.669, -15.471], [7.697, 4.387, -15.472], [3.851, 4.382, -15.475], [7.697, 2.0, -14.126], [5.693, 0.212, -13.498], [2.013, 0.213, -13.499], [7.699, 10.69, -13.476], [5.743, 3.784, -13.444], [1.956, 3.785, -13.444], [5.757, 8.675, -13.493], [1.945, 8.675, -13.493], [3.852, 10.752, -13.465], [3.85, 6.614, -13.345], [7.696, 6.637, -13.312], [3.848, 2.192, -11.918], [0.001, 2.273, -11.612], [1.937, 5.579, -11.446], [5.761, 5.579, -11.447], [5.834, 11.952, -11.398], [1.861, 11.954, -11.399], [0.0, 8.81, -11.383], [3.847, 8.82, -11.39], [3.848, 13.264, -10.887], [0.001, 13.306, -10.715], [5.693, 3.297, -10.675], [2.003, 3.296, -10.675], [3.849, 6.632, -10.517], [0.003, 6.616, -10.522], [5.773, 9.825, -10.461], [1.92, 9.826, -10.462], [3.846, 0.007, -8.404], [-0.001, 0.028, -8.311], [1.938, 3.31, -8.304], [5.754, 3.309, -8.304], [3.847, 6.663, -8.193], [0.001, 6.653, -8.196], [5.769, 9.99, -8.148], [1.923, 9.99, -8.15], [5.752, 1.095, -7.5], [1.939, 1.095, -7.501], [-0.001, 4.409, -7.493], [3.846, 4.425, -7.475], [3.846, 11.14, -7.466], [-0.0, 11.138, -7.454], [1.922, 7.766, -7.43], [5.772, 7.766, -7.43], [5.77, 7.773, -5.104], [1.923, 7.773, -5.104], [0.0, 11.104, -5.104], [5.77, 1.11, -5.104], [3.846, 11.104, -5.104], [1.923, 1.11, -5.104], [0.0, 4.442, -5.104], [3.846, 4.442, -5.104], [0.0, 8.883, -4.318], [3.846, 8.883, -4.318], [1.923, 12.214, -4.318], [0.0, 2.221, -4.318], [5.77, 12.214, -4.318], [3.846, 2.221, -4.318], [1.923, 5.552, -4.318], [5.77, 5.552, -4.318], [0.0, 8.883, -1.963], [3.846, 8.883, -1.963], [1.923, 12.214, -1.963], [0.0, 2.221, -1.963], [5.77, 12.214, -1.963], [3.846, 2.221, -1.963], [1.923, 5.552, -1.963], [5.77, 5.552, -1.963], [1.923, 9.993, -1.178], [5.77, 9.993, -1.178], [3.846, 13.324, -1.178], [1.923, 3.331, -1.178], [0.0, 0.0, -1.178], [5.77, 3.331, -1.178], [3.846, 6.662, -1.178], [0.0, 6.662, -1.178], [1.923, 9.993, 1.178], [5.77, 9.993, 1.178], [3.846, 13.324, 1.178], [1.923, 3.331, 1.178], [7.693, 13.324, 1.178], [5.77, 3.331, 1.178], [3.846, 6.662, 1.178], [7.693, 6.662, 1.178], [3.846, 11.104, 1.963], [0.0, 11.104, 1.963], [5.77, 1.11, 1.963], [3.846, 4.442, 1.963], [1.923, 1.11, 1.963], [0.0, 4.442, 1.963], [5.77, 7.773, 1.963], [1.923, 7.773, 1.963], [3.846, 11.104, 4.318], [7.693, 11.104, 4.318], [5.77, 1.11, 4.318], [3.846, 4.442, 4.318], [1.923, 1.11, 4.318], [7.693, 4.442, 4.318], [5.77, 7.773, 4.318], [1.923, 7.773, 4.318], [5.77, 12.214, 5.104], [1.923, 12.214, 5.104], [0.0, 2.221, 5.104], [5.77, 5.552, 5.104], [3.846, 2.221, 5.104], [1.923, 5.552, 5.104], [0.0, 8.883, 5.104], [3.846, 8.883, 5.104], [3.848, 8.877, 7.45], [-0.005, 8.878, 7.45], [5.77, 5.529, 7.461], [1.923, 5.536, 7.462], [5.768, 12.231, 7.472], [1.922, 12.222, 7.476], [0.016, 2.239, 7.481], [3.833, 2.239, 7.481], [-0.003, 6.661, 8.212], [3.848, 6.66, 8.212], [5.767, 9.997, 8.227], [1.921, 9.988, 8.227], [3.842, 13.338, 8.272], [0.0, 13.338, 8.272], [5.771, 3.308, 8.286], [1.925, 3.343, 8.344], [7.673, 6.795, 10.548], [3.859, 6.793, 10.549], [1.916, 9.997, 10.572], [5.762, 10.007, 10.572], [3.862, 13.27, 10.626], [7.666, 13.269, 10.626], [5.768, 3.343, 10.68], [1.922, 3.464, 10.769], [1.919, 7.817, 11.46], [5.765, 7.844, 11.467], [7.638, 4.644, 11.467], [3.9, 4.642, 11.468], [7.677, 11.066, 11.492], [3.846, 11.066, 11.492], [1.917, 1.128, 11.524], [5.764, 1.045, 11.515], [1.912, 10.106, 13.415], [5.759, 10.092, 13.424], [0.007, 12.901, 13.499], [3.815, 12.901, 13.499], [1.908, 6.04, 13.658], [5.754, 6.034, 13.624], [3.828, 8.063, 13.619], [-0.007, 8.063, 13.618], [3.715, 3.356, 13.822], [0.098, 3.355, 13.821], [5.754, 1.514, 13.954], [1.909, 1.41, 13.976], [5.757, 12.359, 15.568], [5.757, 8.126, 15.603], [1.911, 8.144, 15.604], [3.836, 10.501, 15.538], [7.679, 10.501, 15.538], [1.91, 12.323, 15.586], [3.841, 5.678, 15.712], [7.668, 5.677, 15.711], [5.754, 3.866, 15.735], [3.84, 1.34, 15.792], [-0.023, 1.34, 15.792], [1.908, 3.941, 15.845], [1.909, 1.387, 17.764], [5.756, 1.372, 17.845], [3.837, 8.128, 17.702], [-0.018, 8.128, 17.702], [-0.024, 3.386, 17.766], [3.842, 3.387, 17.766], [1.91, 10.099, 17.682], [5.756, 10.103, 17.661], [-0.009, 12.686, 17.729], [3.829, 12.686, 17.729], [1.909, 6.172, 17.759], [5.755, 6.16, 17.74], [0.059, 1.387, 19.802], [3.759, 1.387, 19.802], [1.909, 8.128, 19.816], [5.756, 8.121, 19.817], [-0.019, 5.687, 19.824], [3.836, 5.687, 19.824], [1.91, 12.307, 19.799], [5.756, 12.307, 19.79], [-0.017, 10.441, 19.801], [3.836, 10.441, 19.801], [1.908, 3.866, 19.82], [5.755, 3.876, 19.811], [1.909, 1.413, 21.964], [5.756, 1.413, 21.672], [3.839, 8.084, 21.911], [-0.021, 8.084, 21.911], [-0.014, 3.408, 21.863], [3.831, 3.408, 21.863], [1.909, 10.066, 21.922], [5.756, 10.087, 21.925], [-0.004, 12.74, 21.848], [3.823, 12.74, 21.848], [1.909, 6.102, 21.899], [5.755, 6.09, 21.931]]}}, {"contact_face": "(110)", "contact_strains_percent": [-1.4, -6.8], "area_angstrom2": 51.3, "formula": "Ga26Si65Zr16", "electron_barrier_eV": 0.32, "hole_barrier_eV": 0.8, "interface_energy_J_per_m2": 0.65, "rough_electron_barriers_at_the_semiconductors_upper_and_lower_faces_from_the_field_in_its_middle_eV": [0.23, 0.41], "k_mesh": [4, 4, 1], "largest_force_eV_per_angstrom": 0.093, "relaxation_settled": true, "thickest_mixed_layer_angstrom": 0.0, "contact_atoms": 42, "contact_atoms_over_3.6_angstrom_from_the_semiconductors": 29, "structure_from_the_learned_potential": {"lattice_angstrom": [[7.693, 0.0, 0.0], [-3.846, 6.662, 0.0], [1.398, 3.044, 39.62]], "species": ["Ga", "Ga", "Ga", "Ga", "Ga", "Ga", "Zr", "Zr", "Ga", "Ga", "Zr", "Zr", "Si", "Si", "Si", "Si", "Si", "Si", "Si", "Si", "Si", "Si", "Si", "Si", "Si", "Si", "Si", "Si", "Si", "Si", "Si", "Si", "Si", "Si", "Si", "Si", "Si", "Si", "Si", "Si", "Si", "Si", "Si", "Si", "Si", "Si", "Si", "Si", "Si", "Si", "Si", "Si", "Si", "Si", "Si", "Si", "Si", "Si", "Si", "Si", "Si", "Si", "Si", "Si", "Si", "Si", "Si", "Si", "Si", "Si", "Si", "Si", "Si", "Si", "Si", "Si", "Si", "Zr", "Zr", "Ga", "Ga", "Zr", "Zr", "Ga", "Ga", "Ga", "Ga", "Ga", "Ga", "Zr", "Zr", "Ga", "Ga", "Zr", "Zr", "Ga", "Ga", "Ga", "Ga", "Ga", "Ga", "Zr", "Zr", "Ga", "Ga", "Zr", "Zr"], "cartesian_positions_angstrom": [[-1.65, 3.484, -16.492], [0.273, 0.153, -16.493], [3.204, 4.069, -15.758], [5.128, 0.737, -15.758], [0.395, 4.666, -15.092], [2.318, 1.335, -15.094], [-2.382, 5.281, -14.457], [-0.459, 1.949, -14.457], [4.716, 2.716, -13.692], [2.793, 6.048, -13.691], [3.982, 0.075, -13.247], [2.058, 3.406, -13.247], [-1.954, 5.531, -11.616], [-0.03, 2.2, -11.617], [3.862, 2.226, -11.334], [1.939, 5.557, -11.334], [0.061, 0.033, -10.648], [-1.862, 3.363, -10.648], [-0.076, 6.614, -10.547], [1.847, 3.282, -10.548], [-3.832, 6.668, -8.285], [-1.908, 3.337, -8.286], [1.926, 3.332, -8.211], [0.003, 6.662, -8.211], [5.793, 1.121, -7.476], [3.871, 4.452, -7.476], [-0.008, 4.434, -7.452], [1.916, 1.104, -7.453], [1.923, 1.11, -5.104], [0.0, 4.442, -5.104], [5.77, 1.11, -5.104], [3.846, 4.442, -5.104], [3.846, 2.221, -4.318], [1.923, 5.552, -4.318], [0.0, 2.221, -4.318], [-1.923, 5.552, -4.318], [3.846, 2.221, -1.963], [1.923, 5.552, -1.963], [0.0, 2.221, -1.963], [-1.923, 5.552, -1.963], [-1.923, 3.331, -1.178], [-3.846, 6.662, -1.178], [1.923, 3.331, -1.178], [0.0, 6.662, -1.178], [-1.923, 3.331, 1.178], [-3.846, 6.662, 1.178], [1.923, 3.331, 1.178], [0.0, 6.662, 1.178], [0.0, 4.442, 1.963], [1.923, 1.11, 1.963], [3.846, 4.442, 1.963], [5.77, 1.11, 1.963], [0.0, 4.442, 4.318], [1.923, 1.11, 4.318], [3.846, 4.442, 4.318], [5.77, 1.11, 4.318], [1.923, 5.552, 5.104], [3.846, 2.221, 5.104], [-1.923, 5.552, 5.104], [0.0, 2.221, 5.104], [0.006, 2.225, 7.447], [-1.925, 5.552, 7.458], [3.836, 2.204, 7.472], [1.904, 5.549, 7.472], [-1.92, 3.326, 8.219], [-0.004, 0.008, 8.219], [1.917, 3.326, 8.242], [-0.021, 6.649, 8.281], [-1.852, 3.343, 10.566], [0.038, 0.066, 10.566], [1.922, 3.336, 10.584], [-0.064, 6.632, 10.648], [3.858, 4.455, 11.325], [5.727, 1.093, 11.397], [0.061, 4.419, 11.591], [1.928, 1.186, 11.589], [-1.344, 5.895, 13.109], [5.622, 3.321, 13.312], [3.756, 6.546, 13.313], [2.913, 3.91, 13.62], [5.012, 0.682, 13.866], [2.449, 1.426, 14.587], [0.528, 4.752, 14.588], [-0.349, 2.028, 15.184], [-2.348, 5.315, 15.351], [4.538, 2.652, 15.88], [2.634, 5.955, 15.88], [1.7, 3.212, 16.606], [-0.236, 6.536, 16.632], [-1.078, 3.806, 17.357], [0.828, 0.506, 17.357], [5.969, 1.236, 17.829], [4.073, 4.582, 17.9], [3.458, 2.01, 18.469], [1.538, 5.336, 18.469], [-1.25, 5.951, 19.189], [0.671, 2.619, 19.204], [5.529, 3.197, 19.881], [3.597, 6.544, 19.88], [2.703, 3.793, 20.562], [4.628, 0.463, 20.556], [-0.088, 4.403, 21.271], [1.838, 1.068, 21.271], [-0.69, 1.834, 21.889], [-2.616, 5.164, 21.888], [4.458, 2.583, 22.412], [2.534, 5.916, 22.412]]}, "structure_relaxed_in_r2scan": {"lattice_angstrom": [[7.693, 0.0, 0.0], [-3.846, 6.662, 0.0], [1.374, 3.056, 39.636]], "species": ["Ga", "Ga", "Ga", "Ga", "Ga", "Ga", "Zr", "Zr", "Ga", "Ga", "Zr", "Zr", "Si", "Si", "Si", "Si", "Si", "Si", "Si", "Si", "Si", "Si", "Si", "Si", "Si", "Si", "Si", "Si", "Si", "Si", "Si", "Si", "Si", "Si", "Si", "Si", "Si", "Si", "Si", "Si", "Si", "Si", "Si", "Si", "Si", "Si", "Si", "Si", "Si", "Si", "Si", "Si", "Si", "Si", "Si", "Si", "Si", "Si", "Si", "Si", "Si", "Si", "Si", "Si", "Si", "Si", "Si", "Si", "Si", "Si", "Si", "Si", "Si", "Si", "Si", "Si", "Si", "Zr", "Zr", "Ga", "Ga", "Zr", "Zr", "Ga", "Ga", "Ga", "Ga", "Ga", "Ga", "Zr", "Zr", "Ga", "Ga", "Zr", "Zr", "Ga", "Ga", "Ga", "Ga", "Ga", "Ga", "Zr", "Zr", "Ga", "Ga", "Zr", "Zr"], "cartesian_positions_angstrom": [[-1.641, 3.467, -16.512], [0.272, 0.134, -16.506], [3.221, 4.056, -15.77], [5.141, 0.736, -15.77], [0.422, 4.644, -15.116], [2.346, 1.321, -15.117], [-2.359, 5.279, -14.446], [-0.44, 1.945, -14.447], [4.727, 2.693, -13.724], [2.805, 6.023, -13.718], [3.97, 0.058, -13.256], [2.045, 3.386, -13.255], [-1.979, 5.519, -11.621], [-0.058, 2.185, -11.624], [3.856, 2.221, -11.348], [1.934, 5.55, -11.346], [0.051, 0.029, -10.64], [-1.872, 3.36, -10.641], [-0.104, 6.601, -10.541], [1.817, 3.269, -10.54], [-3.836, 6.674, -8.282], [-1.913, 3.343, -8.283], [1.932, 3.343, -8.204], [0.01, 6.675, -8.204], [5.794, 1.131, -7.47], [3.871, 4.462, -7.47], [-0.009, 4.444, -7.454], [1.914, 1.112, -7.454], [1.923, 1.11, -5.104], [0.0, 4.442, -5.104], [5.77, 1.11, -5.104], [3.846, 4.442, -5.104], [3.846, 2.221, -4.318], [1.923, 5.552, -4.318], [0.0, 2.221, -4.318], [-1.923, 5.552, -4.318], [3.846, 2.221, -1.963], [1.923, 5.552, -1.963], [0.0, 2.221, -1.963], [-1.923, 5.552, -1.963], [-1.923, 3.331, -1.178], [-3.846, 6.662, -1.178], [1.923, 3.331, -1.178], [0.0, 6.662, -1.178], [-1.923, 3.331, 1.178], [-3.846, 6.662, 1.178], [1.923, 3.331, 1.178], [0.0, 6.662, 1.178], [0.0, 4.442, 1.963], [1.923, 1.11, 1.963], [3.846, 4.442, 1.963], [5.77, 1.11, 1.963], [0.0, 4.442, 4.318], [1.923, 1.11, 4.318], [3.846, 4.442, 4.318], [5.77, 1.11, 4.318], [1.923, 5.552, 5.104], [3.846, 2.221, 5.104], [-1.923, 5.552, 5.104], [0.0, 2.221, 5.104], [0.008, 2.226, 7.45], [-1.918, 5.556, 7.45], [3.833, 2.211, 7.469], [1.909, 5.545, 7.471], [-1.924, 3.333, 8.207], [-0.0, 0.002, 8.212], [1.914, 3.327, 8.268], [-0.012, 6.657, 8.264], [-1.846, 3.35, 10.545], [0.047, 0.071, 10.552], [1.941, 3.341, 10.626], [-0.053, 6.638, 10.618], [3.872, 4.464, 11.371], [5.738, 1.11, 11.394], [0.052, 4.436, 11.582], [1.945, 1.168, 11.598], [-1.399, 5.867, 13.142], [5.632, 3.302, 13.323], [3.748, 6.577, 13.319], [2.967, 3.944, 13.695], [5.007, 0.678, 13.902], [2.442, 1.413, 14.581], [0.532, 4.761, 14.571], [-0.336, 2.059, 15.202], [-2.363, 5.313, 15.358], [4.529, 2.658, 15.911], [2.631, 5.946, 15.919], [1.687, 3.206, 16.634], [-0.213, 6.539, 16.622], [-1.094, 3.823, 17.364], [0.835, 0.493, 17.35], [5.968, 1.239, 17.848], [4.052, 4.577, 17.97], [3.441, 1.99, 18.481], [1.514, 5.339, 18.489], [-1.278, 5.931, 19.224], [0.644, 2.608, 19.21], [5.531, 3.175, 19.897], [3.591, 6.554, 19.893], [2.709, 3.794, 20.555], [4.636, 0.458, 20.559], [-0.086, 4.391, 21.272], [1.837, 1.075, 21.274], [-0.697, 1.826, 21.913], [-2.624, 5.156, 21.88], [4.444, 2.57, 22.428], [2.52, 5.898, 22.421]]}}, {"contact_face": "(110)", "contact_strains_percent": [-1.4, -6.8], "area_angstrom2": 51.3, "formula": "Ga28Si54Zr19", "electron_barrier_eV": 0.08, "hole_barrier_eV": 1.04, "interface_energy_J_per_m2": 0.72, "rough_electron_barriers_at_the_semiconductors_upper_and_lower_faces_from_the_field_in_its_middle_eV": [0.01, 0.14], "k_mesh": [4, 4, 1], "largest_force_eV_per_angstrom": 0.111, "relaxation_settled": true, "thickest_mixed_layer_angstrom": 1.2, "contact_atoms": 47, "contact_atoms_over_3.6_angstrom_from_the_semiconductors": 28, "structure_from_the_learned_potential": {"lattice_angstrom": [[7.693, 0.0, 0.0], [-3.846, 6.662, 0.0], [3.869, -3.323, 36.713]], "species": ["Ga", "Ga", "Ga", "Ga", "Ga", "Ga", "Zr", "Zr", "Ga", "Ga", "Zr", "Zr", "Si", "Si", "Zr", "Zr", "Si", "Si", "Si", "Si", "Si", "Si", "Si", "Si", "Si", "Si", "Si", "Si", "Si", "Si", "Si", "Si", "Si", "Si", "Si", "Si", "Si", "Si", "Si", "Si", "Si", "Si", "Si", "Si", "Si", "Si", "Si", "Si", "Si", "Si", "Si", "Si", "Si", "Si", "Si", "Si", "Si", "Si", "Si", "Si", "Si", "Si", "Si", "Si", "Zr", "Si", "Si", "Si", "Si", "Ga", "Ga", "Ga", "Zr", "Zr", "Ga", "Zr", "Zr", "Ga", "Ga", "Ga", "Ga", "Ga", "Ga", "Zr", "Zr", "Ga", "Ga", "Zr", "Zr", "Ga", "Ga", "Ga", "Ga", "Ga", "Ga", "Zr", "Zr", "Ga", "Ga", "Zr", "Zr"], "cartesian_positions_angstrom": [[3.856, 6.161, -14.655], [0.009, 6.155, -14.634], [-1.922, 4.018, -13.855], [1.949, 4.018, -13.855], [0.012, 1.985, -13.245], [3.858, 1.98, -13.238], [-1.919, 6.512, -12.654], [1.94, 6.512, -12.655], [3.857, 4.739, -11.656], [0.01, 4.742, -11.665], [5.785, 2.754, -11.26], [1.935, 2.754, -11.26], [3.858, 0.821, -10.774], [0.012, 0.82, -10.766], [-1.91, 5.688, -9.656], [1.93, 5.688, -9.656], [5.776, 3.266, -8.459], [1.93, 3.266, -8.459], [3.856, 0.066, -8.114], [0.01, 0.068, -8.12], [3.854, 4.397, -7.505], [0.008, 4.395, -7.504], [1.933, 1.185, -7.433], [5.78, 1.185, -7.433], [1.923, 1.11, -5.104], [0.0, 4.442, -5.104], [5.77, 1.11, -5.104], [3.846, 4.442, -5.104], [3.846, 2.221, -4.318], [1.923, 5.552, -4.318], [0.0, 2.221, -4.318], [-1.923, 5.552, -4.318], [3.846, 2.221, -1.963], [1.923, 5.552, -1.963], [0.0, 2.221, -1.963], [-1.923, 5.552, -1.963], [-1.923, 3.331, -1.178], [-3.846, 6.662, -1.178], [1.923, 3.331, -1.178], [0.0, 6.662, -1.178], [-1.923, 3.331, 1.178], [-3.846, 6.662, 1.178], [1.923, 3.331, 1.178], [0.0, 6.662, 1.178], [0.0, 4.442, 1.963], [1.923, 1.11, 1.963], [3.846, 4.442, 1.963], [5.77, 1.11, 1.963], [0.0, 4.442, 4.318], [1.923, 1.11, 4.318], [3.846, 4.442, 4.318], [5.77, 1.11, 4.318], [1.923, 5.552, 5.104], [3.846, 2.221, 5.104], [-1.923, 5.552, 5.104], [0.0, 2.221, 5.104], [-1.945, 5.645, 7.413], [1.909, 5.502, 7.419], [-0.014, 2.313, 7.478], [3.82, 2.262, 7.556], [7.646, 0.027, 8.134], [0.009, 6.605, 8.24], [-1.937, 3.49, 8.265], [1.896, 3.361, 8.407], [5.725, 1.35, 9.832], [3.976, 6.384, 10.43], [0.031, 5.817, 10.503], [1.504, 3.785, 10.733], [-1.485, 3.861, 10.747], [0.142, 1.835, 11.661], [3.694, 1.429, 11.651], [3.822, 4.068, 11.675], [2.021, 6.161, 12.365], [-1.974, 6.086, 12.4], [0.022, 4.463, 13.224], [5.665, 2.681, 13.362], [2.054, 2.708, 13.457], [0.027, 0.598, 14.154], [3.875, 0.527, 14.195], [2.155, 5.04, 14.919], [-2.085, 4.993, 14.937], [0.008, 2.887, 15.5], [3.887, 2.901, 15.563], [5.823, 0.786, 16.278], [1.923, 0.781, 16.276], [3.874, 5.623, 16.994], [0.028, 5.598, 16.724], [1.923, 3.788, 17.449], [-1.864, 3.788, 17.471], [3.874, 1.682, 18.12], [0.029, 1.668, 18.174], [1.907, 6.194, 18.848], [-1.841, 6.198, 18.847], [0.035, 4.054, 19.533], [3.873, 4.051, 19.51], [5.785, 1.933, 20.236], [1.969, 1.933, 20.235], [0.032, 0.13, 20.828], [3.878, 0.122, 20.89], [1.967, 4.956, 21.388], [-1.899, 4.956, 21.387]]}, "structure_relaxed_in_r2scan": {"lattice_angstrom": [[7.693, 0.0, 0.0], [-3.846, 6.662, 0.0], [3.866, -3.321, 36.706]], "species": ["Ga", "Ga", "Ga", "Ga", "Ga", "Ga", "Zr", "Zr", "Ga", "Ga", "Zr", "Zr", "Si", "Si", "Zr", "Zr", "Si", "Si", "Si", "Si", "Si", "Si", "Si", "Si", "Si", "Si", "Si", "Si", "Si", "Si", "Si", "Si", "Si", "Si", "Si", "Si", "Si", "Si", "Si", "Si", "Si", "Si", "Si", "Si", "Si", "Si", "Si", "Si", "Si", "Si", "Si", "Si", "Si", "Si", "Si", "Si", "Si", "Si", "Si", "Si", "Si", "Si", "Si", "Si", "Zr", "Si", "Si", "Si", "Si", "Ga", "Ga", "Ga", "Zr", "Zr", "Ga", "Zr", "Zr", "Ga", "Ga", "Ga", "Ga", "Ga", "Ga", "Zr", "Zr", "Ga", "Ga", "Zr", "Zr", "Ga", "Ga", "Ga", "Ga", "Ga", "Ga", "Zr", "Zr", "Ga", "Ga", "Zr", "Zr"], "cartesian_positions_angstrom": [[3.847, 6.154, -14.65], [0.003, 6.143, -14.624], [-1.944, 4.023, -13.838], [1.948, 4.028, -13.842], [-0.008, 1.981, -13.237], [3.842, 1.968, -13.234], [-1.932, 6.527, -12.639], [1.933, 6.524, -12.64], [3.848, 4.763, -11.594], [-0.001, 4.764, -11.615], [5.775, 2.768, -11.239], [1.925, 2.77, -11.243], [3.851, 0.828, -10.81], [0.004, 0.821, -10.792], [-1.896, 5.691, -9.633], [1.923, 5.694, -9.637], [5.78, 3.264, -8.429], [1.938, 3.264, -8.432], [3.866, 0.056, -8.119], [0.021, 0.065, -8.154], [3.852, 4.394, -7.496], [0.007, 4.387, -7.493], [1.932, 1.188, -7.429], [5.784, 1.186, -7.429], [1.923, 1.11, -5.104], [0.0, 4.442, -5.104], [5.77, 1.11, -5.104], [3.846, 4.442, -5.104], [3.846, 2.221, -4.318], [1.923, 5.552, -4.318], [0.0, 2.221, -4.318], [-1.923, 5.552, -4.318], [3.846, 2.221, -1.963], [1.923, 5.552, -1.963], [0.0, 2.221, -1.963], [-1.923, 5.552, -1.963], [-1.923, 3.331, -1.178], [-3.846, 6.662, -1.178], [1.923, 3.331, -1.178], [0.0, 6.662, -1.178], [-1.923, 3.331, 1.178], [-3.846, 6.662, 1.178], [1.923, 3.331, 1.178], [0.0, 6.662, 1.178], [0.0, 4.442, 1.963], [1.923, 1.11, 1.963], [3.846, 4.442, 1.963], [5.77, 1.11, 1.963], [0.0, 4.442, 4.318], [1.923, 1.11, 4.318], [3.846, 4.442, 4.318], [5.77, 1.11, 4.318], [1.923, 5.552, 5.104], [3.846, 2.221, 5.104], [-1.923, 5.552, 5.104], [0.0, 2.221, 5.104], [-1.943, 5.628, 7.406], [1.91, 5.498, 7.422], [-0.003, 2.292, 7.491], [3.82, 2.276, 7.546], [7.661, 0.012, 8.165], [-0.007, 6.609, 8.23], [-1.923, 3.474, 8.263], [1.894, 3.362, 8.434], [5.716, 1.297, 9.838], [3.972, 6.389, 10.457], [0.01, 5.839, 10.519], [1.492, 3.807, 10.771], [-1.474, 3.845, 10.729], [0.149, 1.807, 11.647], [3.689, 1.454, 11.646], [3.827, 4.104, 11.728], [2.002, 6.161, 12.375], [-1.964, 6.075, 12.406], [0.019, 4.52, 13.349], [5.695, 2.7, 13.31], [2.02, 2.723, 13.428], [0.036, 0.587, 14.168], [3.879, 0.57, 14.204], [2.178, 5.06, 14.94], [-2.119, 5.009, 14.964], [0.01, 2.879, 15.525], [3.891, 2.924, 15.546], [5.813, 0.805, 16.289], [1.935, 0.801, 16.281], [3.876, 5.664, 17.048], [0.023, 5.592, 16.726], [1.939, 3.792, 17.455], [-1.885, 3.791, 17.49], [3.877, 1.673, 18.136], [0.03, 1.673, 18.173], [1.869, 6.186, 18.855], [-1.824, 6.201, 18.848], [0.03, 4.046, 19.531], [3.86, 4.046, 19.525], [5.776, 1.93, 20.231], [1.958, 1.934, 20.232], [0.022, 0.122, 20.806], [3.87, 0.136, 20.909], [1.946, 4.953, 21.401], [-1.906, 4.953, 21.388]]}}], "notes_on_the_results": {"notes": ["at electron barriers under 0.11 eV the Fermi level is inside r²SCAN's own conduction band, whose electrons may hold the barrier up", "in 1 of its 3 cells the two crystals have mixed, so the interface isn't abrupt: the barrier there is that of the mixed layer found, and not of the contact's own crystal and face, and the interface energy includes the heat of that reaction, as far as this thin cell and short search let it go", "the search could add or remove atoms at the chemical potentials given, as if from a reservoir, and the interface energy includes what that gained; had the two crystals been their only source, with pure elements left over, the same cells would give 1.25 J/m², or less if those elements reacted in turn"]}, "run_times": ["structure search with the learned potential PET-MAD, 3 runs (101 to 211 atoms): 620 to 1,338 s each on 16 vCPUs (AMD EPYC).", "r²SCAN relaxation in our DFT code, 3 runs (101 to 211 atoms): 67 to 766 s each on 16 vCPUs (AMD EPYC, Intel Xeon).", "r²SCAN single point in our DFT code (211 atoms): 1,726 s on 16 vCPUs (Intel Xeon).", "r²SCAN single point in our DFT code, 2 runs (101 to 107 atoms): 83 to 97 s each on 16 vCPUs (Intel Xeon)."]}